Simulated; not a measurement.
{"formula": "NiPaSn2S5", "space_group": "Cmc2_1", "property": "Mössbauer parameters", "of": {"nucleus": "119Sn"}, "method": {"name": "r²SCAN+rVV10", "program": "dft", "known_error": "In our tests its isomer shifts missed 27 measured ones by 0.12 mm/s on average, and its splittings were typically a quarter off, and too large for tin(II)."}, "notes": ["The parameters are for atoms at rest. Velocities are for the γ ray of 23.87 keV. The splitting has the sign of eQVzz, for the excited level's tabulated quadrupole moment Q of −132 mb (Stone, IAEA, INDC(NDS)-0833, 2021). A site's number counts its element's sites in the structure's order.", "The hyperfine field rests on the calculated magnetic order, leaves out its orbital and dipolar parts, and isn't given as a value. At Sb in Pd₂MnSb it was 15% too large (Phys. Rev. C 13, OSTI 7362589).", "The isomer shift is against CaSnO₃ or SnO₂, from the density at the nucleus by a straight line that is fitted to the measured shifts of 27 sites. How well it ranks similar crystals hasn't been tested.", "Spin–orbit coupling is left out, which can move the gradients at and beside Pa and Sn. In our tests it moved some heavy elements' by next to nothing, and Bi's in Bi₂Se₃ by over half.", "The gradients are those of the magnetic state, whose order, uneven filling of the orbitals or slight distortion can give a site a gradient or an asymmetry that the structure's symmetry forbids.", "Where the asymmetry is near 1, the signs and Vzz's axis say little.", "The remaining notes are on the crystal's structure and ground state.", "Few compounds of Pa have been made, so a missing competing phase is likelier than usual.", "r²SCAN+rVV10 can choose the wrong magnetic order, or give one to a crystal that really has none."], "caution": "The crystal's structure or ground state is in some doubt; see the notes after the results.", "values": {"sites": {"Sn1": {"isomer_shift_mm_per_s": 3.67, "quadrupole_splitting_mm_per_s": -0.66, "Vzz_1e21_V_per_m2": 7.11, "asymmetry": 0.89, "Vzz_axis": "at 76° to its shortest bond (to S)", "contact_hyperfine_field_T": null}, "Sn2": {"isomer_shift_mm_per_s": 3.49, "quadrupole_splitting_mm_per_s": -1.6, "Vzz_1e21_V_per_m2": 18.7, "asymmetry": 0.45, "Vzz_axis": "at 84° to its shortest bond (to S)", "contact_hyperfine_field_T": null}}, "mean_isomer_shift_mm_per_s": 3.58}, "structure": {"cell": {"a": 3.961, "b": 16.986, "c": 12.587}, "sites": [["Ni", "4a", 0, 0.0747, 0], ["Pa", "4a", 0, 0.3066, 0.3945], ["Sn", "4a", 0, 0.363, 0.7409], ["Sn", "4a", 0, 0.4205, 0.0734], ["S", "4a", 0, 0.0019, 0.1535], ["S", "4a", 0, 0.1489, 0.3835], ["S", "4a", 0, 0.2008, 0.7494], ["S", "4a", 0, 0.2046, 0.033], ["S", "4a", 0, 0.459, 0.4246]], "relaxed_in": "r²SCAN+rVV10", "starting_structure": "a calculated one from the Alexandria database"}, "ground_state": {"method": "r²SCAN+rVV10", "program": "dft", "energy_above_hull_meV_per_atom": 78, "magnetic_order": "antiferromagnetic"}, "notes_on_the_results": {"notes": ["At Sn1 the calculation gives a contact hyperfine field of size 0.3 T.", "At Sn2 the calculation gives a contact hyperfine field of size 3.0 T.", "By Löwdin's projections, Sn1's valence shell holds 1.86 s and 1.61 p electrons, of which the p orbital along the axis of Vzz holds 0.49 electrons, and the two across it 0.56 each on average; Sn2's valence shell holds 1.84 s and 1.67 p electrons, of which the p orbital along the axis of Vzz holds 0.46 electrons, and the two across it 0.60 each on average. These counts move charge from anions to cations, so they compare only between sites with like neighbours, and to about 0.03 electron. In our tests an imbalance of under 0.2 electron followed the gradient poorly. In a few test crystals an s electron was worth about +3.6 mm/s of shift, and a p electron −0.4.", "The remaining notes are on the crystal's structure and ground state.", "Against the structure on which the magnetic orders were first compared, the lowest one's relaxation strains the crystal by up to 1.6% and shifts atoms by up to 0.10 Å.", "The ground state's band edges weren't searched for again with spin–orbit coupling, so its gap with that may be too wide.", "Calculated moments can open a gap as narrow as this crystal's in one that is really a metal, as r²SCAN's do in TaSe₂, though a real gap may also be wider."]}, "run_times": {"this_property": ["r²SCAN+rVV10 single point with electric field gradients (36 atoms, 48 k-points, spin-polarised): 2.2 min on 16 vCPUs (Intel Xeon).", "r²SCAN+rVV10 single point (36 atoms, 48 k-points, spin-polarised): 2.0 min on 16 vCPUs (Intel Xeon).", "Together these used 67 vCPU-minutes."]}}